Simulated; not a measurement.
{"formula": "HfPd9Bi2", "space_group": "P4/mmm", "property": "orbital make-up of the electronic states", "method": {"name": "r²SCAN, with Löwdin's projections of the states", "program": "our DFT code", "known_error": "In our tests on 61 crystals, our DFT code and VASP agreed within 0.05 eV on a centre and 1 point on a share nine times in ten, but another choice of orbitals often changes a share by 10 to 60% of itself, and typically moves a centre by 0.1 eV, or by 0.3 for an early metal's d and 0.7 for a metal's p."}, "notes": ["Our DFT code projects the states on free atoms' orbitals, made orthogonal by Löwdin's method, and our own script averages over energy, so counts and shares are approximate.", "A shell's centre is the mean energy of the middle 80% of its filled states, over all its element's atoms, and its marks are the means around their 10% and 90% points. Its count includes its share of the bonds, so a formally empty shell has one too.", "Energies are from the Fermi level, and states are counted down to −12 eV, or −17 for Hf 5d, Bi 6s and Bi 6p. A shell may have gaps between its marks, so its centre is a mean and needn't be a level. Weight in a distant band can pull a mark far out, and the centre too.", "Densities of states are of both spins, and are converged to about 5%, except beside narrow peaks and in dips. Those at the Fermi level are averaged over about 0.1 eV, so beside a steep edge they take in its tail.", "The rest of the states lies in shells that aren't named, such as most elements' outer s, or in no orbital, as between the atoms. Most metals' empty p shells aren't projected on, so their neighbours' counts and shares take in part of that weight.", "These states are calculated without spin–orbit coupling, which would split Bi 6p and Hf 5d."], "structure": {"cell": {"a": 4.056, "c": 12.24}, "sites": [["Hf", "1a", 0, 0, 0], ["Pd", "1c", 0.5, 0.5, 0], ["Pd", "2e", 0, 0.5, 0.5], ["Pd", "2h", 0.5, 0.5, 0.3285], ["Pd", "4i", 0, 0.5, 0.1559], ["Bi", "2g", 0, 0, 0.3322]], "relaxed_in": "r²SCAN", "starting_structure": "a calculated one from the Alexandria database"}, "values": {"filled_shells": {"Hf 5d": {"electrons_per_atom": 2.7, "centre_eV": -3.53, "lower_mark_eV": -5.4, "upper_mark_eV": -1.2}, "Pd 4d": {"electrons_per_atom": 9.3, "centre_eV": -3.11, "lower_mark_eV": -4.9, "upper_mark_eV": -1.4}, "Bi 6s": {"electrons_per_atom": 1.7, "centre_eV": -11.52, "lower_mark_eV": -12.7, "upper_mark_eV": -3.1}, "Bi 6p": {"electrons_per_atom": 3.0, "centre_eV": -4.57, "lower_mark_eV": -6.3, "upper_mark_eV": -0.9}}, "states_at_the_fermi_level_per_eV_per_atom": 0.63, "mean_states_per_eV_per_atom_in_ranges_from_the_fermi_level": {"−1.5 to 0 eV": 0.59, "−0.3 to 0 eV": 0.41, "0 to 0.3 eV": 0.63, "0 to 1.5 eV": 0.44}, "shares_at_the_fermi_level_percent": {"Pd 4d": 50, "Bi 6p": 31, "Hf 5d": 6, "Bi 6s": 1, "the rest": 12}, "states_at_the_fermi_level_per_eV_per_atom_of_its_element": {"Hf 5d": 0.45, "Pd 4d": 0.42, "Bi 6s": 0.054, "Bi 6p": 1.17}}, "ground_state": {"method": "r²SCAN", "program": "our DFT code", "energy_above_hull_meV_per_atom": 20, "magnetic_order": "none"}, "notes_on_the_results": {"notes": ["Within 1.5 eV of the Fermi level the density of states, per eV and atom and averaged over about 0.1 eV, is highest (1.02) at −1.05 eV. Within 1.5 eV of the Fermi level it is lowest (0.13) at −0.45 eV."]}, "run_times": {"this_property": ["Our DFT code, r²SCAN single point with density of states (12 atoms, 243 k-points, 1,536-point k-mesh for the density of states): 25 s on 16 vCPUs (AMD EPYC)."]}}